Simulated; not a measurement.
{"formula": "Mg5Bi2", "space_group": "C2/c", "property": "optical response and colour of a metal", "method": {"name": "r²SCAN+rVV10", "program": "dft", "known_error": "In our tests on 21 metals, its reflectance near 633 nm missed the measured one by 4 percentage points in the median, but by 19 to 28 in copper, TiN and AuAl₂, and in an earlier test by 38 in VN."}, "notes": ["The spectrum is that of independent particles, without local fields or spin–orbit coupling. The free electrons' damping isn't calculated, but taken as 0.1 eV. The transitions between bands are smeared by 0.1 eV, and their lifetimes, which would smooth peaks and dips, are left out.", "A reflectance is a flat surface's at normal incidence, and the colour is that of its mirror reflection in daylight. They and ε are means over polarisations. The film is free-standing and has that mean ε, and the sunlight is AM1.5G. The sphere is far smaller than the wavelength, and a value for a range is a mean over photon energy. The dip is the lowest clear local minimum from 390 to 750 nm, and its place is only rough.", "The lowest plasmon is taken as the first energy at which ε₁ rises through zero with an ε₂ under 2, or under 5 if that zero is sharp. The strongest peak of energy loss can lie far higher. Over 8 eV ε₁ often grazes zero, so the plasmon can be many eV wide, and another zero could have counted. Its energy hasn't been tested against measurement."], "structure": {"cell": {"a": 16.26, "b": 5.546, "c": 7.775, "beta": 90.58}, "sites": [["Mg", "4e", 0, 0.188, 0.25], ["Mg", "8f", 0.1525, 0.1782, 0.9691], ["Mg", "8f", 0.2206, 0.3511, 0.3181], ["Bi", "8f", 0.0927, 0.3046, 0.5967]], "relaxed_in": "r²SCAN+rVV10", "starting_structure": "a calculated one from the Alexandria database"}, "values": {"unscreened_plasma_energy_of_free_electrons_eV": 3.67, "least_unscreened_plasma_energy_over_polarisations_eV": 2.52, "polarisation_of_plasmon_and_onset": "in the direction in which the crystal conducts best", "lowest_plasmon_eV": 12.77, "interband_onset_eV": null, "reflectance_percent": {"450 nm": 66, "550 nm": 63, "633 nm": 65, "650 nm": 65}, "permittivity_at_633_nm": {"ε1": -6.8, "ε2": 28}, "dip_in_reflectance": {"wavelength_nm": 550, "reflectance_percent": 63}, "interband_ε2": {"0.5 eV": 93, "0.75 eV": 61, "1 eV": 45, "1.25 eV": 34, "1.5 eV": 28, "2 eV": 26, "3 eV": 16, "5 eV": 3.2}, "plasmonic_quality_−ε1/ε2_at_633_nm": 0.25, "colour_CIELAB": {"L*": 84, "a*": 2, "b*": -2, "C*": 3}, "sunlight_absorbed_by_an_opaque_piece_percent": 33, "daylight_through_a_10_nm_film_percent": 16, "width_of_hyperbolic_range_eV": 0.0, "absorption_of_a_small_sphere_in_water_um2_per_um3": {"400 to 700 nm": 11, "700 to 1350 nm": 3.7}, "mean_interband_ε2_from_800_to_2500_nm": 48}, "ground_state": {"method": "r²SCAN+rVV10", "program": "dft", "energy_above_hull_meV_per_atom": 146, "magnetic_order": "none"}, "notes_on_the_results": {"notes": ["The free electrons' plasma energy is 3.67 eV (4.2 at 31° from a, 4.1 along b and 2.5 at 31° from c). The plasmon is given for light polarised in the direction in which the crystal conducts best. With the transitions between bands, the lowest plasmon lies at 12.77 eV, where that polarisation's ε₁ rises through zero and ε₂, with the free electrons' part, is 0.27.", "For light polarised in the direction in which the crystal conducts best, the ε₂ of the transitions between bands is already over 1 at 0.3 eV, the lowest energy that is looked at, so no onset is given. A clear window, in which it stays under 1 just above the plasmon, is looked for only where the plasmon lies under 5 eV.", "At 633 nm, by axis, ε is −13 + 24i along b, −12 + 22i at 34° from a and 4.3 + 36i at 34° from c. Depending on the polarisation, the reflectance runs from 62 to 68%, a contrast of 6 points.", "The absorption of a small sphere of it in water has no strong, clear peak between 0.5 and 5 eV, but rises to 115 μm² per μm³ by 5 eV. The sphere's plasmon needs ε₁ near −3.5 and a small ε₂.", "From 0.63 eV to 2.10 eV, ε₁ is negative for one polarisation and positive for another. But to count as hyperbolic it has to be larger in size than ε₂ in both, and no such range is 0.05 eV wide. Within that stretch it comes nearest at 1.56 eV, where ε is −14 + 25i at 38° from a and 15 + 28i at 38° from c."]}, "run_times": {"this_property": ["r²SCAN+rVV10 single point with independent-particle optics (14 atoms, 192 k-points, 180 bands, k·p interpolation between the k-points): 46 s on 16 vCPUs (AMD EPYC)."]}}